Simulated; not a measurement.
{"formula": "TlVCl4", "space_group": "I4_1/amd", "property": "Bader charges", "method": {"name": "r²SCAN+U+rVV10 (U = 1 eV on V), with Bader's analysis of the density", "program": "our DFT code", "known_error": "In our tests on over 100 crystals, our DFT code's and VASP's mean charges of an element differed by 0.01 e in the median, and by about 0.3 e at most, in perchlorates, where our DFT code's match a calculation with all the electrons."}, "notes": ["A Bader charge is not an oxidation state: in a salt it's usually smaller, and in an alloy it also counts how the atoms share the space.", "Our own script averages the atoms' charges, and gives any maximum of the density on a bond between two like atoms of a non-metal or metalloid to those atoms.", "The values leave out spin–orbit coupling.", "The remaining notes are on the crystal's structure and ground state.", "In our tests on five chlorides and bromides, the gap in r²SCAN with a U was up to 1.5 eV too narrow.", "r²SCAN+U+rVV10 can choose the wrong magnetic order, or give one to a crystal that really has none."], "caution": "The crystal's structure or ground state is in some doubt; see the notes after the results.", "structure": {"origin_choice": 2, "cell": {"a": 9.773, "c": 8.25}, "sites": [["Tl", "4a", 0, 0.75, 0.125], ["V", "4b", 0, 0.25, 0.375], ["Cl", "16h", 0, 0.0687, 0.2096]], "relaxed_in": "r²SCAN+U+rVV10 (U = 1 eV on V)", "starting_structure": "a calculated one from the Alexandria database"}, "values": {"mean_charges_e": {"Tl": 0.8, "V": 1.74, "Cl": -0.64}, "mean_basin_volumes_Å3": {"Tl": 30.0, "V": 11.2, "Cl": 35.3}}, "ground_state": {"method": "r²SCAN+U+rVV10", "program": "our DFT code", "energy_above_hull_meV_per_atom": 122, "magnetic_order": "antiferromagnetic", "kind_of_order_is_decided_in_this_method": false}, "notes_on_the_results": {"notes": ["The basins leave out 7% of the cell, where the density is under 0.001 electrons per bohr³.", "The remaining notes are on the crystal's structure and ground state.", "The magnetic order is undecided, since the lowest states are too close to rank with confidence.", "The gap depends on the order: in r²SCAN+U+rVV10 and on the same k-points, another state, with a net moment of 2.0 μB per formula unit, has a gap that is 0.25 eV narrower."]}, "run_times": {"this_property": ["Our DFT code, r²SCAN+U+rVV10 single point with Bader charges (12 atoms, 5×5×5 k-mesh, spin-polarised): 36 s on 16 vCPUs (Intel Xeon)."]}}